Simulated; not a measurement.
{"series": "Al0.67Sc0.33N with n La on cation sites, in a cell of 48 formula units, as a film at -2% strain", "what_changes": "the number n", "about": "These values are gathered from the members' own records, and the series may have further members that aren't given here. A pair of members is compared in the methods that have both. The methods disagree on it if two put it in opposite orders, each by more than any stated margin, and it's otherwise too close to tell if one is within that margin. Signs are counted likewise. A percentage is null where the mean size is within the margin. Agreement between methods doesn't show that they're right.", "quantities": [{"quantity": "the wurtzite phase's gap, in eV", "methods_and_checks": ["DFT, from structures that the learned potential PET-MAD proposed. Each semilocal functional has its own relaxations, and any other method is a single point on those of r²SCAN+rVV10. A film is a bulk cell, strained from its own composition's stress-free wurtzite phase. The gap counts a defect's level. The nearest checks against measurements follow. The HSE06 gap, against AlScN, AlBN, AlYN and ZnMgO films: 12% off on 13 values (mark 10%); the changes are 39% off; 7 of 8 go the right way. This missed our marks."], "members": [{"member": "n = 0 (Al32Sc16N48)", "r²SCAN+rVV10": 3.93, "r²SCAN": 3.96, "PBEsol": 3.48, "LDA": 3.45, "HSE06": 4.85}, {"member": "n = 4 (Al28Sc16La4N48)", "r²SCAN+rVV10": 3.04, "r²SCAN": 3.06, "PBEsol": 2.6, "LDA": 2.61, "HSE06": 3.87}, {"member": "n = 8 (Al24Sc16La8N48)", "r²SCAN+rVV10": 2.53, "r²SCAN": 2.55, "PBEsol": 2.13, "LDA": 2.14, "HSE06": 3.31}], "agreement": {"margin": 0.03, "all methods": {"on_each_member's_sign": {"agree": 3, "disagree": 0}, "on_each_pair's_order": {"agree": 3, "disagree": 0}}, "r²SCAN against r²SCAN+rVV10": {"on_each_member's_sign": {"agree": 3, "disagree": 0}, "on_each_pair's_order": {"agree": 3, "disagree": 0}, "mean_difference": 0.0233, "mean_absolute_difference_as_percent_of_the_mean_size": 0.7, "mean_absolute_difference_in_changes_between_members_as_percent_of_their_mean_size": 0.7}, "PBEsol against r²SCAN+rVV10": {"on_each_member's_sign": {"agree": 3, "disagree": 0}, "on_each_pair's_order": {"agree": 3, "disagree": 0}, "mean_difference": -0.43, "mean_absolute_difference_as_percent_of_the_mean_size": 13.6, "mean_absolute_difference_in_changes_between_members_as_percent_of_their_mean_size": 3.6}, "LDA against r²SCAN+rVV10": {"on_each_member's_sign": {"agree": 3, "disagree": 0}, "on_each_pair's_order": {"agree": 3, "disagree": 0}, "mean_difference": -0.433, "mean_absolute_difference_as_percent_of_the_mean_size": 13.7, "mean_absolute_difference_in_changes_between_members_as_percent_of_their_mean_size": 6.4}, "HSE06 against r²SCAN+rVV10": {"on_each_member's_sign": {"agree": 3, "disagree": 0}, "on_each_pair's_order": {"agree": 3, "disagree": 0}, "mean_difference": 0.843, "mean_absolute_difference_as_percent_of_the_mean_size": 26.6, "mean_absolute_difference_in_changes_between_members_as_percent_of_their_mean_size": 10.0}}}, {"quantity": "the barrier to uniform reversal by the layered hexagonal structure, in meV per formula unit", "methods_and_checks": ["DFT, from structures that the learned potential PET-MAD proposed. Each semilocal functional has its own relaxations, and any other method is a single point on those of r²SCAN+rVV10. A film is a bulk cell, strained from its own composition's stress-free wurtzite phase. A barrier is its top over the starting state, so it leaves out the larger climb from any lower structure on the way. Barriers have no measured values. The nearest checks against measurements follow, for r²SCAN+rVV10. The steepest slope of a uniform reversal's energy against its polarisation, in stress-free cells, against alloy films' coercive fields: 4.0 times as large on 9 values (mark 50%). This missed our marks. In clamped AlScN it's 6 times. Films switch by nuclei and moving walls. That slope's relative changes, against those of coercive fields: the changes are 39% off; 12 of 14 go the right way. This met our marks."], "members": [{"member": "n = 0 (Al32Sc16N48)", "r²SCAN+rVV10": 378.6, "r²SCAN": 389.2, "PBEsol": 330.1, "LDA": 325.5, "HSE06": 374.9}, {"member": "n = 4 (Al28Sc16La4N48)", "note": "Its own record lists a doubt. In LDA the band by the layered hexagonal structure settled on another way than in r²SCAN+rVV10, so its top (375.6 meV per formula unit) isn't counted as this route's barrier.", "r²SCAN+rVV10": 432.7, "r²SCAN": 438.0, "PBEsol": 375.5, "HSE06": 432.7}, {"member": "n = 8 (Al24Sc16La8N48)", "r²SCAN+rVV10": 337.4, "r²SCAN": 338.4, "PBEsol": 300.8, "LDA": 303.2, "HSE06": 340.5}], "agreement": {"margin": 2.0, "all methods": {"on_each_member's_sign": {"agree": 3, "disagree": 0}, "on_each_pair's_order": {"agree": 3, "disagree": 0}}, "r²SCAN against r²SCAN+rVV10": {"on_each_member's_sign": {"agree": 3, "disagree": 0}, "on_each_pair's_order": {"agree": 3, "disagree": 0}, "mean_difference": 5.63, "mean_absolute_difference_as_percent_of_the_mean_size": 1.5, "mean_absolute_difference_in_changes_between_members_as_percent_of_their_mean_size": 10.1}, "PBEsol against r²SCAN+rVV10": {"on_each_member's_sign": {"agree": 3, "disagree": 0}, "on_each_pair's_order": {"agree": 3, "disagree": 0}, "mean_difference": -47.4, "mean_absolute_difference_as_percent_of_the_mean_size": 12.4, "mean_absolute_difference_in_changes_between_members_as_percent_of_their_mean_size": 21.6}, "HSE06 against r²SCAN+rVV10": {"on_each_member's_sign": {"agree": 3, "disagree": 0}, "on_each_pair's_order": {"agree": 3, "disagree": 0}, "mean_difference": -0.2, "mean_absolute_difference_as_percent_of_the_mean_size": 0.6, "mean_absolute_difference_in_changes_between_members_as_percent_of_their_mean_size": 7.1}, "LDA against r²SCAN+rVV10": {"on_each_member's_sign": {"agree": 2, "disagree": 0}, "on_each_pair's_order": {"agree": 1, "disagree": 0}, "mean_difference": -43.7, "mean_absolute_difference_as_percent_of_the_mean_size": 12.2, "mean_absolute_difference_in_changes_between_members_as_percent_of_their_mean_size": 45.9}}}, {"quantity": "the barrier on the lowest free path found, in meV per formula unit", "methods_and_checks": ["DFT, from structures that the learned potential PET-MAD proposed. Each semilocal functional has its own relaxations, and any other method is a single point on those of r²SCAN+rVV10. A film is a bulk cell, strained from its own composition's stress-free wurtzite phase. A barrier is its top over the starting state, so it leaves out the larger climb from any lower structure on the way. On a free path the rows of atoms needn't reverse in step, so its barrier depends on the cell's size. The main method is r²SCAN+rVV10. The other methods have only the saddle that is highest in the main one. Barriers have no measured values. The nearest checks against measurements follow, for r²SCAN+rVV10. The steepest slope of a uniform reversal's energy against its polarisation, in stress-free cells, against alloy films' coercive fields: 4.0 times as large on 9 values (mark 50%). This missed our marks. In clamped AlScN it's 6 times. Films switch by nuclei and moving walls. That slope's relative changes, against those of coercive fields: the changes are 39% off; 12 of 14 go the right way. This met our marks."], "members": [{"member": "n = 0 (Al32Sc16N48)", "r²SCAN+rVV10": 70.1, "r²SCAN": 65.4, "PBEsol": 67.8, "LDA": 71.6, "HSE06": 63.3}, {"member": "n = 4 (Al28Sc16La4N48)", "r²SCAN+rVV10": 61.2, "r²SCAN": 57.2, "PBEsol": 59.0, "LDA": 61.9, "HSE06": 55.5}, {"member": "n = 8 (Al24Sc16La8N48)", "r²SCAN+rVV10": 37.6, "r²SCAN": 33.1, "PBEsol": 36.0, "LDA": 38.7, "HSE06": 31.4}], "agreement": {"margin": 2.0, "all methods": {"on_each_member's_sign": {"agree": 3, "disagree": 0}, "on_each_pair's_order": {"agree": 3, "disagree": 0}}, "r²SCAN against r²SCAN+rVV10": {"on_each_member's_sign": {"agree": 3, "disagree": 0}, "on_each_pair's_order": {"agree": 3, "disagree": 0}, "mean_difference": -4.4, "mean_absolute_difference_as_percent_of_the_mean_size": 7.8, "mean_absolute_difference_in_changes_between_members_as_percent_of_their_mean_size": 2.2}, "PBEsol against r²SCAN+rVV10": {"on_each_member's_sign": {"agree": 3, "disagree": 0}, "on_each_pair's_order": {"agree": 3, "disagree": 0}, "mean_difference": -2.03, "mean_absolute_difference_as_percent_of_the_mean_size": 3.6, "mean_absolute_difference_in_changes_between_members_as_percent_of_their_mean_size": 2.2}, "LDA against r²SCAN+rVV10": {"on_each_member's_sign": {"agree": 3, "disagree": 0}, "on_each_pair's_order": {"agree": 3, "disagree": 0}, "mean_difference": 1.1, "mean_absolute_difference_as_percent_of_the_mean_size": 2.0, "mean_absolute_difference_in_changes_between_members_as_percent_of_their_mean_size": 2.5}, "HSE06 against r²SCAN+rVV10": {"on_each_member's_sign": {"agree": 3, "disagree": 0}, "on_each_pair's_order": {"agree": 3, "disagree": 0}, "mean_difference": -6.23, "mean_absolute_difference_as_percent_of_the_mean_size": 11.1, "mean_absolute_difference_in_changes_between_members_as_percent_of_their_mean_size": 3.4}}}, {"quantity": "the polarisation that reverses by the layered hexagonal structure, in μC/cm²", "methods_and_checks": ["DFT, from structures that the learned potential PET-MAD proposed. Each semilocal functional has its own relaxations, and any other method is a single point on those of r²SCAN+rVV10. A film is a bulk cell, strained from its own composition's stress-free wurtzite phase. The nearest checks against measurements follow, for r²SCAN+rVV10. The polarisation, against the remanent one of AlScN, AlBN, AlYN, AlGdN, GaScN and ZnMgO films: 7% off on 15 values (mark 10%); the changes are 37% off; 6 of 6 go the right way. This met our marks."], "members": [{"member": "n = 0 (Al32Sc16N48)", "r²SCAN+rVV10": 123.3, "r²SCAN": 123.6, "PBEsol": 122.1, "LDA": 123.2}, {"member": "n = 4 (Al28Sc16La4N48)", "r²SCAN+rVV10": 116.1, "r²SCAN": 116.1, "PBEsol": 115.0, "LDA": 116.2}, {"member": "n = 8 (Al24Sc16La8N48)", "r²SCAN+rVV10": 106.9, "r²SCAN": 106.7, "PBEsol": 106.0, "LDA": 107.2}], "agreement": {"margin": 0.3, "all methods": {"on_each_member's_sign": {"agree": 3, "disagree": 0}, "on_each_pair's_order": {"agree": 3, "disagree": 0}}, "r²SCAN against r²SCAN+rVV10": {"on_each_member's_sign": {"agree": 3, "disagree": 0}, "on_each_pair's_order": {"agree": 3, "disagree": 0}, "mean_difference": 0.0333, "mean_absolute_difference_as_percent_of_the_mean_size": 0.1, "mean_absolute_difference_in_changes_between_members_as_percent_of_their_mean_size": 3.0}, "PBEsol against r²SCAN+rVV10": {"on_each_member's_sign": {"agree": 3, "disagree": 0}, "on_each_pair's_order": {"agree": 3, "disagree": 0}, "mean_difference": -1.07, "mean_absolute_difference_as_percent_of_the_mean_size": 0.9, "mean_absolute_difference_in_changes_between_members_as_percent_of_their_mean_size": 1.8}, "LDA against r²SCAN+rVV10": {"on_each_member's_sign": {"agree": 3, "disagree": 0}, "on_each_pair's_order": {"agree": 3, "disagree": 0}, "mean_difference": 0.1, "mean_absolute_difference_as_percent_of_the_mean_size": 0.1, "mean_absolute_difference_in_changes_between_members_as_percent_of_their_mean_size": 2.4}}}]}